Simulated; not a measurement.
{"formula": "Sc6FeSb2", "space_group": "P-62m", "property": "Mössbauer parameters", "of": {"nucleus": "121Sb"}, "method": {"name": "r²SCAN", "program": "dft", "known_error": "In our tests its isomer shifts missed 16 measured ones by 0.5 mm/s on average, and its quadrupole couplings missed 83 measured ones of various elements, three of them Sb's, by 10% in the median."}, "notes": ["The parameters are for atoms at rest. Velocities are for the γ ray of 37.13 keV. The coupling is eQVzz, for the ground level's tabulated quadrupole moment Q of −543 mb (Stone, IAEA, INDC(NDS)-0833, 2021).", "The hyperfine field rests on the calculated magnetic order, leaves out its orbital and dipolar parts, and isn't given as a value. At Sb in Pd₂MnSb it was 15% too large (Phys. Rev. C 13, OSTI 7362589).", "The isomer shift is against InSb, from the density at the nucleus by a straight line that is fitted to the measured shifts of 16 sites. In our tests that line put InSb itself at +0.47 mm/s, and not at zero. How well it ranks similar crystals hasn't been tested.", "Spin–orbit coupling is left out, which can move the gradients at and beside Sb. In our tests it moved some heavy elements' by next to nothing, and Bi's in Bi₂Se₃ by over half.", "The gradients are those of the magnetic state, whose order, uneven filling of the orbitals or slight distortion can give a site a gradient or an asymmetry that the structure's symmetry forbids.", "The remaining notes are on the crystal's structure and ground state.", "r²SCAN puts the magnetic metals Cr, Fe and Co too low in energy beside many of their compounds, so one that has been made can seem unstable, most of all where that element is among its competing phases.", "r²SCAN can give a metal moments that are too large, or that the real one lacks, and can choose the wrong order."], "values": {"sites": {"Sb": {"isomer_shift_mm_per_s": 1.8, "quadrupole_coupling_mm_per_s": 0.12, "Vzz_1e21_V_per_m2": -0.28, "asymmetry": 0, "Vzz_axis": "along c", "contact_hyperfine_field_T": null}}}, "structure": {"cell": {"a": 7.645, "c": 3.948}, "sites": [["Sc", "3f", 0.3917, 0, 0], ["Sc", "3g", 0.7637, 0, 0.5], ["Fe", "1a", 0, 0, 0], ["Sb", "2d", "1/3", "2/3", 0.5]], "relaxed_in": "r²SCAN", "starting_structure": "a measured one from the Crystallography Open Database"}, "ground_state": {"method": "r²SCAN", "program": "dft", "energy_above_hull_meV_per_atom": 19, "magnetic_order": "ferromagnetic"}, "notes_on_the_results": {"notes": ["At Sb the calculation gives a contact hyperfine field of −1.6 T, counted as positive along the crystal's net spin moment.", "By Löwdin's projections, Sb's valence shell holds 1.58 s and 4.14 p electrons, of which the p orbital along the axis of Vzz holds 1.37 electrons, and the two across it 1.38 each on average. These counts move charge from anions to cations, so they compare only between sites with like neighbours, and to about 0.03 electron. In our tests an imbalance of under 0.2 electron followed the gradient poorly. In a few test crystals an s electron was worth about −19 mm/s of shift, and a p electron +1."]}, "run_times": {"this_property": ["r²SCAN single point with electric field gradients, 2 runs (9 atoms, spin-polarised): 56 s (1,296 k-points) and 76 s (2,541 k-points) on 16 vCPUs (AMD EPYC).", "r²SCAN single point (9 atoms, 624 k-points, spin-polarised): 92 s on 4 vCPUs (AMD EPYC).", "Together these used 41 vCPU-minutes."]}}